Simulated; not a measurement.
{"formula": "ScGa2MoO6", "space_group": "C2/c", "property": "relaxed structure and formation energy", "method": {"name": "r²SCAN+U (U = 2.7 eV on Mo)", "program": "our DFT code", "known_error": "On oxides and halides with a U in our tests, it missed measured formation enthalpies by 0.03 eV per atom and volumes by 1% on average. Its competing phases and elements may have used one too. Put on one zero, their energies agreed within 0.13 meV per atom in nine of ten, but about one magnetic run in fifty ended in another state."}, "notes": ["The hull is built from a list of measured and predicted phases of these elements, in the same method. Most of those were relaxed by a learned potential and then loosely by DFT, which in a few left the potential's cell as it was.", "The energies of the metals with a U, and of O₂, F₂ and Cl₂, each have a shift that is fitted to measured formation enthalpies.", "A label such as O1 counts that element's sites, in the structure's order.", "Our list of phases has no other structure of this formula, so none was compared.", "In r²SCAN+U, our DFT code puts Mo₂O₃, of which our lists have no measured sample, 0.2 eV per Mo below a mixture of Mo and MoO₂, with the metal at its fitted energy. VASP, whose U acts on other orbitals, puts it 0.1 eV above. So the energy of a reaction in which trivalent Mo changes its valence is unsure by a few tenths of an eV per Mo, which can bear on the energy above the hull. The U also works against Mo–Mo bonds, and removes the pairs of MoO₂'s measured structure.", "The gap in r²SCAN+U may be too narrow, but a U on Mo or W can also open a gap in a crystal that is really a metal.", "r²SCAN+U can choose the wrong magnetic order, or give one to a crystal that really has none."], "values": {"formation_energy_eV_per_atom": -2.548, "energy_above_hull_meV_per_atom": 13, "band_gap_eV": 2.59, "gap_is_direct": false, "least_direct_gap_eV": 2.88, "density_g_per_cm3": 5.27, "volume_Å3_per_atom": 11.86, "magnetic_order": "antiferromagnetic", "kind_of_order_is_decided_in_this_method": true, "net_moment_μB_per_formula_unit": 0.0, "dimensions_of_bonding": 3, "is_polar": false, "nearest_neighbours_Å": {"Ga–O": 1.82, "Sc–O": 2.02, "Mo–O": 2.12}, "neighbours": {"Sc": "6 O (2 at 2.02, 2 at 2.13 and 2 at 2.21 Å) [ScO₆ octahedron, angles 78 to 98°]", "Ga": "4 O at 1.82 to 1.87 Å [GaO₄ tetrahedron, angles 104 to 114°]", "Mo": "6 O (2 at 2.12, 2 at 2.15 and 2 at 2.18 Å) [MoO₆ octahedron, angles 80 to 98°]", "O1": "1 Ga at 1.87 Å, 2 Sc at 2.13 and 2.21 Å and 1 Mo at 2.18 Å", "O2": "1 Ga at 1.82 Å, 1 Sc at 2.02 Å and 1 Mo at 2.12 Å", "O3": "2 Ga at 1.85 and 1.86 Å (117° apart) and 1 Mo at 2.15 Å"}, "shortest_distances_of_other_pairs_Å": {"Sc–Mo": 3.14, "Ga–Ga": 3.17, "Sc–Sc": 3.25, "Sc–Ga": 3.39, "Ga–Mo": 3.44}, "lowest_mixture_of_other_formulas": [{"formula": "GaMoO3", "space_group": "C2/m", "share_of_atoms": 0.5, "formation_energy_eV_per_atom": -2.059, "structure_is_from": "our own calculations"}, {"formula": "ScGaO3", "space_group": "P6_3cm", "share_of_atoms": 0.5, "formation_energy_eV_per_atom": -3.062, "structure_is_from": "the Materials Project"}], "energy_above_that_mixture_meV_per_atom": 13}, "structure": {"cell": {"a": 9.707, "b": 9.162, "c": 5.419, "beta": 100.09}, "sites": [["Sc", "4e", 0, 0.0979, 0.25], ["Ga", "8f", 0.1907, 0.4101, 0.3021], ["Mo", "4e", 0, 0.729, 0.25], ["O", "8f", 0.1135, 0.0892, 0.6226], ["O", "8f", 0.1161, 0.2536, 0.1195], ["O", "8f", 0.1355, 0.4249, 0.6126]], "relaxed_in": "r²SCAN+U (U = 2.7 eV on Mo)", "before_relaxation": {"source": "a calculated one from the Alexandria database", "space_group": "C2/c", "cell": {"a": 9.859, "b": 9.273, "c": 5.483, "beta": 100.26}, "sites": [["Sc", "4e", 0, 0.0985, 0.25], ["Ga", "8f", 0.1918, 0.4098, 0.3029], ["Mo", "4e", 0, 0.728, 0.25], ["O", "8f", 0.1128, 0.0893, 0.6221], ["O", "8f", 0.1158, 0.2535, 0.1217], ["O", "8f", 0.1366, 0.4254, 0.613]]}}, "notes_on_the_results": {"notes": ["DFT reaches this structure both by itself and after a learned potential has taken the relaxation's first steps. No distortion of lower symmetry was looked for, except any that an order of spins or orbitals brings, so the crystal may be unstable against one.", "Through its 6 O, Sc shares edges with 2 Sc and 3 Mo, and corners with 6 Ga. Through its 4 O, Ga shares corners with 3 Sc, 2 Ga (Ga–O–Ga 117°) and 4 Mo. Through its 6 O, Mo shares edges with 3 Sc, and corners with 8 Ga.", "The formation energy is relative to hcp Sc (ferromagnetic in r²SCAN, unlike the real metal; the moments lower that metal by about 40 meV per Sc atom), α-Ga, Mo's fitted energy and O₂'s fitted energy.", "Occupations of the d shells' natural orbitals, out of 1 for each spin, with U = 2.7 eV on Mo: Mo, majority 0.99, 0.98 × 2, 0.29, 0.27 and minority 0.25, 0.23, 0.10, 0.09 × 2.", "The band gap is indirect, from the zone-boundary point k = (1, 0, −0.5) to Γ. The least direct gap lies at Γ. Here k is in the reciprocal axes of the conventional cell."]}, "run_times": {"relaxation_and_ground_state": ["The learned potential PET-MAD, first guess at the structure, which DFT may not use (20 atoms): 12 s on 4 vCPUs (AMD EPYC).", "Our DFT code, r²SCAN+U single point, 8 runs (20 atoms): from 12 s (40 k-points, spin-polarised) to 22 s (48 k-points, spin-polarised) on 4 vCPUs (AMD EPYC), summing to 2.2 min.", "Our DFT code, r²SCAN+U single point, 10 runs (spin-polarised): from 11 s (40 atoms, 16 k-points, light settings) to 35 s (20 atoms, 180 k-points) on 16 vCPUs (AMD EPYC), summing to 2.8 min.", "Our DFT code, r²SCAN+U relaxation, 2 runs (20 atoms, spin-polarised): 17 s (30 k-points, 6 steps) and 19 s (48 k-points, 7 steps) on 16 vCPUs (AMD EPYC).", "Our DFT code, r²SCAN+U single point with band energies, 3 runs (20 atoms, 180 k-points, spin-polarised): from 33 s (bands at 20 k-points) to 48 s (bands at 97 k-points) on 16 vCPUs (AMD EPYC), summing to 1.9 min.", "Together these used 94 vCPU-minutes."]}}